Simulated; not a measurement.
{"formula": "Hf3Fe5P4", "space_group": "Pm", "property": "plasma frequency and Fermi velocity", "method": {"name": "r²SCAN", "program": "The DFT code and BoltzTraP2 26.3.1", "known_error": "In our tests on 28 metals, its plasma frequencies missed the measured ones by 13% in the median and were mostly too high, most of all in the magnets Fe and FeSn, at 1.7 and 2.6 times the measured."}, "notes": ["BoltzTraP2 interpolated the bands from 485 irreducible k-points. The sums over the Fermi surface are at 300 K, without spin–orbit coupling. The plasma frequency is Drude's, unscreened. All electrons are taken to have one mean free path λ, which isn't calculated. Correlations that make electrons heavier are left out.", "These are the figures of the magnetic order that is given, and can change much with that order.", "The remaining notes are on the crystal's structure and ground state.", "r²SCAN puts the magnetic metals Cr, Fe and Co too low in energy beside many of their compounds, so one that has been made can seem unstable, most of all where that element is among its competing phases.", "In square sheets of Fe in tetrahedra, r²SCAN gives moments that are too large, and often a gap. Real crystals with such sheets are mostly metals, with smaller moments or, as in FeSe and LiFeAs, no magnetic order.", "r²SCAN can give a metal moments that are too large, or that the real one lacks, and can choose the wrong order."], "structure": {"cell": {"a": 6.18, "b": 3.639, "c": 7.111, "beta": 92.14}, "sites": [["Hf", "1a", 0, 0, 0], ["Hf", "1a", 0.4907, 0, 0.8467], ["Hf", "1b", 0.548, 0.5, 0.4812], ["Fe", "1a", 0.3807, 0, 0.2245], ["Fe", "1a", 0.8869, 0, 0.6022], ["Fe", "1b", 0.0505, 0.5, 0.33], ["Fe", "1b", 0.1589, 0.5, 0.7215], ["Fe", "1b", 0.6712, 0.5, 0.1121], ["P", "1a", 0.2444, 0, 0.5198], ["P", "1a", 0.7509, 0, 0.2873], ["P", "1b", 0.3047, 0.5, 0.0612], ["P", "1b", 0.7892, 0.5, 0.8029]], "relaxed_in": "r²SCAN", "starting_structure": "a guess, made by putting other elements into another crystal's structure, and relaxing or resizing it with learned potentials"}, "values": {"plasma_frequency_eV": 1.21, "rms_fermi_velocity_1e5_m_per_s": 1.4, "resistivity_times_mean_free_path_1e-16_ohm_m2": 50.0, "lowest_plasma_frequency_eV": 0.68, "highest_plasma_frequency_eV": 1.56, "resistivity_times_mean_free_path_along_best_axis_1e-16_ohm_m2": 33.1, "resistivity_times_mean_free_path_along_worst_axis_1e-16_ohm_m2": 134}, "ground_state": {"method": "r²SCAN", "program": "dft", "energy_above_hull_meV_per_atom": 46, "magnetic_order": "antiferromagnetic"}, "notes_on_the_results": {"notes": ["The plasma frequency is 1.56 eV along a, 1.24 along b and 0.68 along c, with a root mean square of 1.21. On their own k-mesh, these sums have 0.39 states per eV and atom at the Fermi level.", "The resistivity times λ is 33.1 × 10⁻¹⁶ Ω m² along a, 44.7 along b and 134 along c, with a harmonic mean of 50.0.", "The remaining notes are on the crystal's structure and ground state.", "Against the structure on which the magnetic orders were first compared, the lowest one's relaxation shifts atoms by up to 0.06 Å."]}, "run_times": {"this_property": ["r²SCAN single point with band energies, 6 runs (24 atoms, 288 k-points, spin-polarised): from 2.3 min (bands at 65 k-points) to 12 min (bands at 320 k-points) on 16 vCPUs, summing to 48 min.", "BoltzTraP2, band interpolation and Boltzmann transport, 3 runs (24 atoms): from 4 s (18 bands, 185 irreducible k-points) to 7 s (18 bands, 485 irreducible k-points) on 4 vCPUs, summing to 16 s.", "Together these used 13 vCPU-hours."]}}